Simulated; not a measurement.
{"formula": "C10H6Br4Cl2CoN2", "space_group": "P-4b2", "property": "effective masses", "method": {"name": "r²SCAN+rVV10 without spin–orbit coupling or phonons, as the bare bands' conductivity masses, averaged over each edge's carriers at 300 K", "program": "The DFT code and BoltzTraP2 26.3.1", "known_error": "We have no test on magnets or on bands as narrow as its electrons' and holes', whose masses depend strongly on the functional, and whose real carriers often hop as small polarons."}, "notes": ["A carrier's mass is the harmonic mean over directions.", "The distance to the next band is the least at one k-point, among the states within 0.1 eV of the edge.", "The masses are averaged over magnetic domains.", "The moments are held in their order, which a real crystal may have lost at 300 K. Another order, even of nearly the same energy, can halve or double a heavy mass.", "Values are capped at 50 mₑ. A heavier mass is only rough, and the interpolation's noise can make it far too light.", "The remaining notes are on the crystal's structure and ground state.", "Without a U, the gap in r²SCAN+rVV10 of a compound with moments on an open d shell can be several times too narrow.", "r²SCAN+rVV10 can choose the wrong magnetic order, or give one to a crystal that really has none."], "caution": "Some of these results are doubtful; see the notes after them.", "structure": {"cell": {"a": 13.712, "c": 3.686}, "sites": [["Co", "2c", 0, 0.5, 0], ["C", "4g", 0.2445, 0.7445, 0], ["C", "8i", 0.0908, 0.298, 0.1132], ["C", "8i", 0.1616, 0.2258, 0.1199], ["N", "4g", 0.3886, 0.8886, 0], ["H", "4g", 0.1887, 0.6887, 0], ["H", "8i", 0.0171, 0.2843, 0.2037], ["Br", "8i", 0.1003, 0.8696, 0.7038], ["Cl", "4h", 0.0845, 0.5845, 0.5]], "relaxed_in": "r²SCAN+rVV10", "starting_structure": "a measured one from the Crystallography Open Database"}, "values": {"electron_mass_mₑ": "over 50", "electron_masses_by_direction_mₑ": {"in the ab plane": "over 50", "along c": "over 50"}, "electron_density_of_states_mass_mₑ": 18, "effective_density_of_conduction_states_at_300_K_per_cm3": 2e+21, "distance_to_the_next_conduction_band_of_its_spin_eV": 0.0, "hole_mass_mₑ": 30, "hole_masses_by_direction_mₑ": {"in the ab plane": "over 50", "along c": 10}, "hole_density_of_states_mass_mₑ": 14, "effective_density_of_valence_states_at_300_K_per_cm3": 1.3e+21, "distance_to_the_next_valence_band_of_its_spin_eV": 0.0}, "ground_state": {"method": "r²SCAN+rVV10", "program": "dft", "energy_above_hull_meV_per_atom": 264, "magnetic_order": "antiferromagnetic"}, "notes_on_the_results": {"notes": ["Electrons: 2800 mₑ in the ab plane and 140 along c, with a harmonic mean of 390. Their density-of-states mass, with all bands and valleys, is 18.4 mₑ. Two bands of one spin meet at the edge.", "Holes: 710 mₑ in the ab plane and 10.4 along c, with a harmonic mean of 30.4. Their density-of-states mass, with all bands and valleys, is 13.9 mₑ. At the edge's own wavevector, the next band of its spin lies 0.01 eV lower. Among the states within 0.1 eV of the edge, that vertical distance falls to zero.", "The gap of these bands, 1.75 eV, is well under HSE06's, 4.03, but HSE06 can overstate the gaps of such compounds, so either may be the nearer.", "The magnetic cell is twice as large as the crystal's primitive cell. That folds the bands, so the next band can be the same one, brought from another wavevector.", "The remaining notes are on the crystal's structure and ground state.", "In its magnetic order, a distortion strains the crystal by up to 0.3% and shifts atoms by up to 0.03 Å, which is averaged out in the structure that is given."]}, "run_times": {"this_property": ["r²SCAN+rVV10 single point with band energies, 6 runs (100 atoms, 45 k-points, spin-polarised): from 3.5 min (bands at 21 k-points) to 14 min (bands at 160 k-points) on 16 vCPUs (AMD EPYC), summing to 59 min.", "BoltzTraP2, band interpolation and Boltzmann transport (100 atoms, 16 bands, 21 irreducible k-points): 2 s on 4 vCPUs (AMD EPYC).", "Together these used 16 vCPU-hours."]}}